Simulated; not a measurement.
{"formula": "Cs6PdSb2", "space_group": "R-3m", "property": "electric field gradients and quadrupole couplings", "method": {"name": "r²SCAN+rVV10", "program": "our DFT code", "known_error": "In our tests on 74 crystals, 83 quadrupole couplings of various elements lay typically 10% from the measured ones, and within 25% four times in five, though small ones can be far off."}, "notes": ["The gradients are for atoms at rest. Vzz is the tensor's principal value of largest size. A coupling is the size of eQVzz/h, for the isotope's tabulated quadrupole moment Q (Stone, IAEA, INDC(NDS)-0833, 2021). A site's number counts its element's sites in the structure's order.", "Spin–orbit coupling is left out, which can move the gradients at and beside Sb. In our tests it moved some heavy elements' by next to nothing, and Bi's in Bi₂Se₃ by over half.", "The gradient at Pd is what is left of large parts that cancel. In our repeats of gradients over 0.3 × 10²¹ V/m² that passed our other checks, our DFT code's and VASP's sizes differed by over a quarter at 3 of 36 sites of Pd and 12 of 55 of Pt."], "caution": "Some of these results are doubtful; see the notes after them.", "structure": {"cell": {"a": 6.4, "c": 33.614}, "sites": [["Cs", "6c", 0, 0, 0.1939], ["Cs", "6c", 0, 0, 0.3079], ["Cs", "6c", 0, 0, 0.4216], ["Pd", "3a", 0, 0, 0], ["Sb", "6c", 0, 0, 0.0801]], "relaxed_in": "r²SCAN+rVV10", "starting_structure": "a guess, made by putting other elements into a known structure and scaling its cell"}, "values": {"sites": {"Cs1": {"Vzz_1e21_V_per_m2": -5.63, "asymmetry": 0.0, "isotope": "133Cs", "quadrupole_coupling_size_MHz": 0.467, "highest_NQR_line_MHz": 0.1}, "Cs2": {"Vzz_1e21_V_per_m2": 10.4, "asymmetry": 0.0, "isotope": "133Cs", "quadrupole_coupling_size_MHz": 0.866, "highest_NQR_line_MHz": 0.186}, "Cs3": {"Vzz_1e21_V_per_m2": 17.5, "asymmetry": 0.0, "isotope": "133Cs", "quadrupole_coupling_size_MHz": 1.45, "highest_NQR_line_MHz": 0.31}, "Pd": {"Vzz_1e21_V_per_m2": -12.1, "asymmetry": 0.0, "isotope": "105Pd", "quadrupole_coupling_size_MHz": 193, "highest_NQR_line_MHz": 58.0}, "Sb": {"Vzz_1e21_V_per_m2": 5.71, "asymmetry": 0.0, "Vzz_axis": "along c (towards a neighbouring Pd)", "isotope": "121Sb", "quadrupole_coupling_size_MHz": 75.0, "highest_NQR_line_MHz": 22.5}}}, "ground_state": {"method": "r²SCAN+rVV10", "program": "our DFT code", "energy_above_hull_meV_per_atom": 55, "magnetic_order": "none"}, "notes_on_the_results": {"notes": ["By Löwdin's projections, Sb's p orbital along the axis of Vzz holds 1.24 electrons, and the two across it 1.30 each on average. These counts move charge from anions to cations, so they compare only between sites with like neighbours, and to about 0.03 electron. In our tests an imbalance of under 0.2 electron followed the gradient poorly.", "At Cs1, Cs2, Cs3 and Pd, a coarser mesh of k-points may change the gradient by up to a quarter, or by 0.04 × 10²¹ V/m² where it is small.", "The remaining notes are on the crystal's structure and ground state.", "The ground state's bands, in r²SCAN+rVV10, touch or overlap only slightly, and that functional can close a real gap."]}, "run_times": {"this_property": ["Our DFT code, r²SCAN+rVV10 single point with electric field gradients, 2 runs (9 atoms): 15 s (500 k-points) and 28 s (1,323 k-points) on 16 vCPUs (Intel Xeon).", "Our DFT code, r²SCAN+rVV10 single point (9 atoms, 256 k-points): 14 s on 16 vCPUs (Intel Xeon).", "Together these used 15 vCPU-minutes."]}}